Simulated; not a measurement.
{"material": "amorphous WO₃", "defect": "N in place of O", "method": "These results are calculated by density functional theory, in the hybrid HSE06 unless a key names another functional. The film is modelled by 6 periodic cells, with no surface, which were chosen from 7 for a low energy and a wide gap. First the learned potential PET-MAD-S 1.6 quenched them from the melt at about 70 K/ps, with springs to keep hot anions from pairing. r²SCAN then aged each by keeping whichever of over 100 local disturbances lowered it, and r²SCAN+rVV10 relaxed it to zero stress. Plain r²SCAN then relaxed its atoms once more. Each site is a random O atom of a cell. The film only relaxes about the defect, and isn't melted or annealed with it, so an impurity that was there during growth may be bonded otherwise. Our plane-wave PAW DFT code relaxed each charge at fixed volume and spin, first in r²SCAN (500 eV) from distorted starts and from the neighbouring charges' structures, and then in HSE06 (450 eV) from the best of those, at Γ. Spin–orbit coupling and zero-point motion are left out. Charged cells have Kumagai and Oba's correction, and vertical levels that of Gake et al., both in our own code, with the film's dielectric constants from perturbation theory in r²SCAN, at Γ in one to three of its cells.", "known_error": "In our tests, mostly on vacancies, H and main-group guests in oxides and nitrides, a site's thermodynamic level in HSE06 moved by 0.05 eV in VASP at the same structures (root mean square), by 0.2 in a cell four times as large, and by 0.2 with 60% more starts, which moved a mean of six sites by 0.1. Most hardly moved, and a few by 1 eV or more. Those starts moved HSE06's vertical levels by 0.4 eV, and formation energies in both HSE06 and r²SCAN by 0.2, apart from two sites in Si₃N₄. Where we compared them, HSE06's gaps of such cells lay from about 1.5 eV under measured ones (SiO₂ and AlN) to about 1 over (Nb₂O₅), so whether a level near an edge is in a real film's gap isn't settled.", "check_against_measurements": "In HSE06, eleven vertical levels in amorphous oxides were 0.9 eV from measured absorption, photoemission and detrapping energies (root mean square), which misses our bar of 0.6, though an absorption also has the attraction that these leave out. The error in a change was 1.2 eV, against 2.1 for predicting none. HSE06's thermodynamic levels in two silicate glasses failed against redox potentials in melts: under 80% of pairs were in order, and changes were worse than predicting none. A melt compensates each charge and these cells don't, and the errors follow the defect's charge, by about 1 eV for each unit.", "definitions": "A level is the Fermi level at which two relaxed charges are equal in energy, whatever barrier lies between them. A vertical level keeps the atoms of its first charge, and has no attraction between electron and hole. Each method's edges are its own highest filled and lowest empty levels of the same cell with nothing added. They can be tail states, and they and the film's own traps can lie on the miscoordinated atoms that a fast quench leaves. U is the level at which a charge gains an electron less that at which it loses one. It is given only at sites where every carrier is on or beside the defect, so its mean needn't be the difference of the mean levels. A carrier counts as spread if under about half of it lies in a sphere of 15 atoms' volume. So small a cell can't hold a shallow, hydrogen-like state. A state with no unpaired electron is spin-restricted. Each method has its own state of each charge, which is the lowest that it found, except that one with a spread carrier has to be 0.7 eV lower to count, and one with a carrier trapped elsewhere 0.5 eV. Charges that weren't tried can be lower, as the film itself can trap further carriers. A bond is any contact within 0.45 Å of the covalent radii's sum that no third atom bridges at over 80°. Formation energies have the Fermi level at the method's own valence edge, and exchange atoms with N₂ molecules and O₂ molecules. They leave out what the glass itself gained, where undoing the defect shows a gain. An atom's spin or share is that in its Voronoi cell.", "charges_tried": ["+1", "0", "−1"], "site": "1 of 6", "place_angstrom": [10.1, 3.61, 9.81], "bonds_of_the_O_that_was_there_in_r2scan": "W at 1.70 Å", "the_host_cells_atoms_by_number_of_bonds_in_r2scan": {"O": {"1": 15, "2": 64, "3": 2}, "W": {"4": 1, "5": 11, "6": 15}}, "structure_before_relaxing_made_from_the_r2scan_host": {"lattice_angstrom": [[7.698, -0.561, 0.898], [-0.561, 14.321, 0.004], [0.907, 0.011, 14.801]], "positions_angstrom": {"O1": [1.35, 9.5, 7.92], "O2": [3.73, 1.76, 2.95], "O3": [6.06, 6.35, 1.94], "O4": [3.58, 9.76, 12.14], "O5": [6.29, 10.19, 11.89], "O6": [5.3, 1.0, 10.21], "O7": [7.81, 2.11, 10.06], "O8": [10.26, 9.09, 4.66], "O9": [-0.92, -0.09, 4.93], "O10": [8.85, 5.37, 15.01], "O11": [6.98, 7.35, 10.54], "O12": [1.47, 10.93, 5.85], "O13": [10.16, 1.88, 11.82], "O14": [6.04, 0.47, 13.98], "O15": [12.64, 7.96, 5.04], "O16": [3.41, 7.59, 2.33], "O17": [2.94, 11.73, 7.85], "O18": [9.33, 4.67, 7.25], "O19": [7.71, 2.51, 12.82], "O20": [6.68, 5.74, 7.9], "O21": [13.32, 10.51, 4.89], "O22": [8.38, 12.3, 5.19], "O23": [4.68, 11.65, 13.75], "O24": [2.79, 12.42, 12.19], "O25": [9.25, 10.91, 2.98], "O26": [7.54, -0.59, 10.08], "O27": [14.45, 11.84, 2.8], "O28": [15.32, 9.04, 5.65], "O29": [7.5, 1.92, 3.49], "O30": [13.77, 7.51, 7.34], "O31": [2.96, 8.09, 13.92], "O32": [8.05, 4.69, 2.91], "O33": [3.86, 0.63, 12.33], "O34": [0.86, 11.74, 9.44], "O35": [11.8, 11.4, 2.44], "O36": [4.53, 11.26, 10.05], "O37": [1.59, 0.71, 1.72], "O38": [5.66, 7.35, 14.58], "O39": [6.41, 5.96, 4.95], "O40": [5.16, 14.16, 3.34], "O41": [6.26, 4.53, 14.89], "O42": [10.97, 11.66, 4.98], "O43": [2.15, 10.61, 14.28], "O44": [1.21, 7.3, 3.85], "O45": [2.71, 8.28, 6.01], "O46": [2.48, 6.06, 0.59], "O47": [1.61, 8.01, 11.43], "O48": [3.02, 2.79, 6.29], "O49": [3.92, 9.3, 8.51], "O50": [3.57, -0.01, 6.26], "O51": [0.04, 13.15, 12.0], "O52": [5.75, 1.41, 7.74], "O53": [0.39, 8.53, 13.76], "O54": [9.5, 4.7, 12.18], "O55": [-0.97, 11.02, 7.58], "O56": [8.79, 0.45, 14.3], "O57": [4.68, 4.62, 6.33], "O58": [1.46, 1.26, 4.37], "O59": [5.32, 12.97, 8.17], "O60": [3.41, 4.15, 13.48], "O61": [2.15, 3.82, 3.98], "O62": [4.08, 6.82, 7.68], "O63": [5.48, 3.75, 3.25], "O64": [5.77, 1.68, 1.38], "O65": [7.61, 4.64, 10.55], "O66": [0.95, 3.47, 14.45], "O67": [15.32, 14.36, 8.68], "O68": [1.82, 7.13, 9.02], "O69": [3.18, 13.22, 14.75], "O70": [7.22, 6.05, 12.89], "O71": [12.82, 10.08, 7.37], "O72": [0.56, 13.01, 6.88], "O73": [9.86, 2.79, 2.2], "O74": [5.25, 1.82, 5.08], "O75": [3.35, 1.48, 8.54], "O76": [2.06, 13.84, 10.21], "O77": [3.59, 6.15, 4.65], "O78": [10.97, 9.08, 1.63], "O79": [5.22, 13.01, 11.88], "O80": [1.01, 10.56, 11.9], "W81": [2.88, 4.51, 5.45], "W82": [3.47, 1.08, 10.26], "W83": [5.54, 6.21, 6.75], "W84": [8.1, 6.28, 11.2], "W85": [1.76, 9.12, 12.82], "W86": [7.0, 0.78, 9.23], "W87": [1.99, 2.05, 2.68], "W88": [13.01, 11.81, 3.7], "W89": [4.63, 11.38, 8.18], "W90": [3.36, 11.4, 15.31], "W91": [4.3, 1.49, 6.63], "W92": [13.62, 8.93, 6.13], "W93": [6.47, 5.24, 3.3], "W94": [7.61, 1.66, 14.37], "W95": [0.75, 11.34, 7.63], "W96": [2.8, 7.82, 4.11], "W97": [1.26, 12.29, 11.23], "W98": [5.77, 1.7, 3.2], "W99": [4.83, 11.04, 11.89], "W100": [2.71, 8.23, 7.85], "W101": [3.22, 7.78, 0.5], "W102": [7.18, 5.96, 14.72], "W103": [0.7, -0.03, 5.43], "W104": [4.22, 13.72, 13.23], "W105": [9.05, 3.36, 11.13], "W106": [2.44, 4.53, 14.81], "W107": [9.48, 10.79, 4.98], "N108": [10.1, 3.61, 9.81]}}, "gap_in_hse06_ev": 3.86, "gap_in_r2scan_ev": 2.8, "levels": [{"charges": "+1/0", "above_valence_edge_in_hse06_ev": 3.07, "below_conduction_edge_in_hse06_ev": 0.79, "above_valence_edge_in_r2scan_ev": 2.1}, {"charges": "0/−1", "above_valence_edge_in_hse06_ev": 2.45, "below_conduction_edge_in_hse06_ev": 1.4, "above_valence_edge_in_r2scan_ev": 1.64}, {"charges": "+1/−1", "above_valence_edge_in_hse06_ev": 2.76, "below_conduction_edge_in_hse06_ev": 1.1, "above_valence_edge_in_r2scan_ev": 1.87}], "vertical_levels": [{"from_charge": "0", "to_charge": "+1", "above_valence_edge_in_hse06_ev": 0.3, "below_conduction_edge_in_hse06_ev": 3.56}, {"from_charge": "0", "to_charge": "−1", "above_valence_edge_in_hse06_ev": 3.8, "below_conduction_edge_in_hse06_ev": 0.06}, {"from_charge": "−1", "to_charge": "0", "above_valence_edge_in_hse06_ev": 0.36, "below_conduction_edge_in_hse06_ev": 3.49}], "u_by_charge_in_hse06_ev": {"0": -0.61}, "states_in_hse06": [{"charge": "+1", "unpaired_electrons": 0, "carriers": "on or beside the defect", "lowest_of_the_charges_tried_at_fermi_levels": "below 2.76 eV", "formation_energy_in_hse06_ev": 1.88, "formation_energy_in_r2scan_ev": 2.8, "correction_included_in_hse06_ev": 0.1, "bonds_of_the_added_N": "O at 1.41, W at 1.92, W at 1.95 Å", "new_bonds_between_anions": ["O13–N108 at 1.41 Å"], "other_minima": [{"uncorrected_energy_over_this_in_hse06_ev": 0.23, "unpaired_electrons": 0}, {"uncorrected_energy_over_this_in_hse06_ev": 1.01, "unpaired_electrons": 2}], "unpaired_electrons_tried_in_either_method": [0, 2], "starts": {"HSE06": 3, "r²SCAN": 18}, "largest_force_ev_per_angstrom": 0.026, "relaxed_positions_of_atoms_that_moved_over_0.15_angstrom": {"O2": [3.75, 1.95, 2.89], "O5": [6.36, 9.97, 12.03], "O6": [5.27, 1.63, 10.05], "O7": [7.87, 2.52, 9.74], "O13": [10.42, 1.83, 12.57], "O14": [6.18, 0.34, 13.94], "O16": [3.28, 7.67, 2.34], "O17": [2.95, 11.53, 7.96], "O19": [7.48, 2.46, 12.84], "O24": [3.04, 12.38, 12.02], "O26": [7.22, -0.19, 9.99], "O33": [4.19, 0.54, 12.18], "O36": [4.78, 11.1, 10.06], "O44": [1.16, 7.37, 3.98], "O49": [3.93, 9.14, 8.59], "O50": [3.26, 0.0, 6.14], "O51": [0.31, 13.23, 12.0], "O52": [5.7, 1.28, 7.57], "O54": [9.32, 4.54, 12.19], "O55": [-0.84, 10.8, 7.58], "O56": [8.74, 0.37, 14.77], "O59": [5.31, 12.79, 8.04], "O60": [3.42, 4.31, 13.51], "O65": [7.34, 4.71, 10.69], "O66": [0.93, 3.54, 14.27], "O71": [12.82, 9.93, 7.4], "O76": [2.25, 13.95, 10.21], "O79": [5.5, 12.82, 11.92], "O80": [1.15, 10.63, 11.83], "W82": [3.53, 1.25, 10.39], "W86": [6.97, 1.14, 9.0], "W89": [4.67, 11.23, 8.19], "W91": [4.0, 1.4, 6.78], "W94": [7.58, 1.56, 14.67], "W97": [1.45, 12.35, 11.16], "W98": [5.72, 1.64, 3.42], "W99": [4.96, 10.89, 11.9], "W104": [4.42, 13.59, 13.15], "W105": [8.37, 3.27, 11.5], "N108": [9.84, 2.05, 11.31]}}, {"charge": "0", "unpaired_electrons": 1, "carriers": "on or beside the defect", "formation_energy_in_hse06_ev": 4.95, "formation_energy_in_r2scan_ev": 4.9, "bonds_of_the_added_N": "W at 1.76 Å", "atoms_with_most_spin": [{"atom": "N108", "spin": 0.81}, {"atom": "O54", "spin": 0.3, "from_the_added_atom_angstrom": 2.6, "bonds": "W at 1.75, W at 2.45 Å"}, {"atom": "W105", "spin": -0.12, "from_the_added_atom_angstrom": 1.8, "bonds": "O at 1.75, N at 1.76, O at 1.99, O at 2.04, O at 2.04, O at 2.39 Å"}], "other_minima": [{"uncorrected_energy_over_this_in_hse06_ev": 0.34, "unpaired_electrons": 1, "carriers": "some trapped elsewhere in the film"}, {"uncorrected_energy_over_this_in_hse06_ev": 0.35, "unpaired_electrons": 1}], "unpaired_electrons_tried_in_either_method": [1], "starts": {"HSE06": 4, "r²SCAN": 22}, "largest_force_ev_per_angstrom": 0.024, "relaxed_positions_of_atoms_that_moved_over_0.15_angstrom": {"O2": [3.74, 2.0, 3.03], "O6": [5.39, 1.18, 10.23], "O7": [7.98, 2.2, 10.0], "O16": [3.18, 7.58, 2.33], "O44": [1.11, 7.37, 4.05], "O55": [-0.9, 10.86, 7.61], "O76": [2.21, 13.87, 10.18], "W86": [7.06, 0.92, 9.21], "N108": [10.28, 3.76, 9.92]}}, {"charge": "−1", "unpaired_electrons": 0, "lowest_of_the_charges_tried_at_fermi_levels": "above 2.76 eV", "formation_energy_in_hse06_ev": 7.4, "formation_energy_in_r2scan_ev": 6.54, "correction_included_in_hse06_ev": 0.01, "bonds_of_the_added_N": "W at 1.83, W at 1.91 Å", "unpaired_electrons_tried_in_either_method": [0, 2], "starts": {"HSE06": 2, "r²SCAN": 14}, "largest_force_ev_per_angstrom": 0.049, "relaxed_positions_of_atoms_that_moved_over_0.15_angstrom": {"O2": [3.67, 2.03, 3.08], "O6": [5.1, 1.54, 10.11], "O11": [7.07, 7.17, 10.45], "O13": [9.58, 1.35, 12.03], "O14": [6.14, 0.39, 14.11], "O16": [3.07, 7.56, 2.32], "O17": [2.96, 11.56, 7.84], "O20": [6.67, 5.6, 7.84], "O23": [4.71, 11.51, 13.84], "O26": [7.08, -0.4, 10.03], "O27": [14.44, 11.84, 2.95], "O33": [3.98, 0.71, 12.59], "O34": [0.93, 11.87, 9.4], "O41": [6.23, 4.72, 14.83], "O44": [1.08, 7.4, 4.15], "O46": [2.55, 5.99, 0.47], "O49": [3.99, 9.19, 8.61], "O50": [3.43, -0.05, 5.93], "O51": [0.2, 13.26, 11.93], "O52": [5.55, 1.31, 7.65], "O53": [0.43, 8.62, 13.58], "O54": [9.56, 4.49, 12.3], "O55": [-0.88, 10.84, 7.65], "O56": [8.82, 0.58, 14.52], "O59": [5.33, 12.79, 7.99], "O60": [3.24, 3.99, 13.51], "O61": [1.95, 3.85, 4.06], "O65": [7.8, 4.52, 10.61], "O66": [0.76, 3.59, 14.55], "O67": [15.11, 14.38, 8.64], "O68": [1.93, 7.02, 9.01], "O71": [12.85, 9.9, 7.42], "O75": [3.06, 1.12, 8.22], "O76": [2.24, 14.03, 10.29], "O79": [5.3, 12.99, 12.01], "O80": [1.19, 10.65, 11.74], "W82": [3.28, 1.58, 9.91], "W85": [1.81, 9.23, 12.64], "W86": [6.79, 1.01, 9.17], "W91": [4.15, 1.39, 6.48], "W97": [1.48, 12.57, 11.11], "W105": [9.04, 3.1, 11.39], "N108": [10.55, 2.83, 10.39]}}]}